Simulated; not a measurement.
{"formula": "Ag2HfF8", "space_group": "P-3m1", "property": "band gap", "method": {"name": "HSE06, without phonons or spin–orbit coupling", "program": "dft", "known_error": "We have no test on such magnets, and in our tests on 44 magnetic insulators of 3d metals HSE06 missed the measured gap by 0.7 eV on average."}, "notes": ["Whether the gap is direct is judged in the zone of the magnetic cell, which is twice as large as the crystal's primitive cell and folds its bands.", "The remaining notes are on the crystal's structure and ground state.", "r²SCAN can choose the wrong magnetic order, or give one to a crystal that really has none."], "values": {"band_gap_eV": 2.75, "gap_type": "indirect", "least_direct_gap_eV": 2.78, "sizes_of_the_largest_moments_within_atomic_spheres_μB": {"Ag": 0.58}}, "structure": {"cell": {"a": 6.761, "c": 4.156}, "sites": [["Ag", "2d", "1/3", "2/3", 0.262], ["Hf", "1a", 0, 0, 0], ["F", "2d", "1/3", "2/3", 0.7621], ["F", "6i", 0.1449, 0.8551, 0.2547]], "relaxed_in": "r²SCAN", "starting_structure": "a calculated one from the Alexandria database"}, "ground_state": {"method": "r²SCAN", "program": "dft", "energy_above_hull_meV_per_atom": 121, "band_gap_eV": 0.85, "magnetic_order": "antiferromagnetic"}, "run_times": {"this_property": ["HSE06 single point with band energies (22 atoms, 18 k-points, bands at 3 k-points, spin-polarised): 61 s on 16 vCPUs (AMD EPYC)."]}}